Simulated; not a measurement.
{"formula": "Ca5(BO3)3F", "space_group": "Cm", "property": "point defect", "of": {"defect": "La on Ca's site", "site": ["Ca", "4b", 0.235, 0.1783, 0.6357]}, "method": {"name": "r²SCAN supercell at one k-point, searched from several starting structures in PBEsol, corrected for its size, and set against HSE06's band edges", "program": "VASP 6.6.1, with our DFT code for the band edges and the permittivity, and pydefect 0.10.1 for the correction"}, "notes": ["Where La has a partly filled d or f shell, its levels are less sure, since r²SCAN misplaces such a shell.", "The remaining notes are on the crystal's structure and ground state.", "The gap in r²SCAN is typically 20 to 30% too narrow, by our tests."], "caution": "Some of these results are doubtful; see the notes after them.", "values": {"host_band_gap_eV": 6.04, "stable_charges": [1, 0], "further_charges_may_be_stable": true, "transition_levels": [{"charges": "+1/0", "above_valence_band_eV": null, "below_conduction_band_eV": null}], "formation_energy_with_fermi_level_at_valence_band_top_eV": {"+1": -3.62, "0": null, "-1": 7.38}, "formation_energy_with_fermi_level_in_mid_gap_eV": -0.6, "growth_for_these_energies": {"favours_the_defect": "most", "chemical_potentials_from_elements_at_0_K_eV": {"La": -2.34, "Ca": -1.89}, "in_equilibrium_with": ["solid CaF₂ from the Materials Project", "solid Ca₃(BO₃)₂ from the Materials Project", "solid LaB₆ from the Materials Project", "solid LaOF from the Materials Project", "solid Ca₃La₃(BO₃)₅ from the Materials Project"]}, "unpaired_electrons": {"+1": 0, "0": 1}}, "structure": {"cell": {"a": 8.122, "b": 16.041, "c": 3.534, "beta": 100.77}, "sites": [["Ca", "2a", 0, 0, 0], ["Ca", "4b", 0.112, 0.3824, 0.2933], ["Ca", "4b", 0.235, 0.1783, 0.6357], ["B", "2a", 0.3542, 0, 0.6758], ["B", "4b", 0.4194, 0.304, 0.0495], ["O", "2a", 0.1822, 0, 0.5869], ["O", "4b", 0.0569, 0.1453, 0.06], ["O", "4b", 0.2639, 0.3272, 0.8476], ["O", "4b", 0.4321, 0.2282, 0.2368], ["O", "4b", 0.4413, 0.0742, 0.7212], ["F", "2a", 0.7952, 0, 0.3928]], "relaxed_in": "r²SCAN", "starting_structure": "a measured one from the Crystallography Open Database"}, "ground_state": {"method": "r²SCAN", "program": "our DFT code", "energy_above_hull_meV_per_atom": 4, "magnetic_order": "none"}, "notes_on_the_results": {"notes": ["Charges from +1 to −1 were calculated, in a supercell of 72 atoms whose images lie 9.7 Å apart. There, at one mean-value k-point, away from Γ, VASP relaxed 13 defect structures with PBEsol, and then, with r²SCAN, the best at each charge that the defect held. A relaxation stops, often at its first step in the second functional, once it is predicted to gain under 4 meV more in the first or 8 meV in the second, and that gain is counted. One that runs out of steps may have up to 50 meV left. The size correction (after Kumagai and Oba) uses a static permittivity of 7.2 to 14.9 by axis. Of three sites it is on the one that is lowest at a charge of +1, by 0.22 and 0.49 eV in PBEsol. Its other charges were started only there, and on another site its levels may differ.", "Aligned by the mean electrostatic potential, HSE06's valence-band top lies 0.81 eV below r²SCAN's, and its conduction-band bottom 0.34 eV above r²SCAN's, whose gap is 4.90 eV with the supercell's settings. Unless it is said below, a deep level stays put while those edges move, so its depth changes by that edge's shift.", "It isn't known whether the defect can turn negative.", "At a charge of +1, it has 8 O at 2.39 to 2.74 Å and 1 B at 2.86 Å, where Ca had 6 O at 2.33 to 2.54 Å and 1 B at 2.76 Å. At a charge of 0 the defect has the localised electron. 96% of its orbital is on one La. The La's 8 bonds to O, of 2.39 to 2.74 Å, lengthen by between 0.07 and 0.16 Å.", "These energies put the crystal 4 meV per atom above its competing phases of other formulas, which is within the functional's error, so it is taken as level with them, which narrows the chemical potentials' range or fixes them.", "The following capture's numbers are only for information, and aren't settled, since the energy of one of its two charges isn't. At a charge of 0 the defect can capture a hole from the valence-band top, which frees 4.85 eV. The atoms then move, by 2.3 amu^½ Å in mass-weighted distance, and give 1.23 eV to phonons, so the emission peaks at 3.62 eV. Of that relaxation, 0.51 eV is the correction for the cell's size, mostly for the ions' polarisation beyond it. The motion and its forces are only those within the cell. By the forces that set off that motion, the phonons' mean energy is 62 meV, and so the Huang–Rhys factor is 20. That makes the band 0.65 eV wide at half its height in the cold, and 0.71 eV at 300 K. The two states' parabolas cross 2.7 eV up, which is the classical barrier to capture without light. Any error in HSE06's gap passes into these energies.", "At a charge of 0 the electron settles on La, whose empty 4f levels r²SCAN puts too low, so that charge's energy and levels aren't settled.", "These numbers aren't settled, and are only for information. With the Fermi level at the valence-band top, the formation energy came out at 1.23 eV at a charge of 0. A localised carrier's energy is from an orbital of the distorted cell without it, and moves with its band edge from r²SCAN to HSE06. Counted from the valence-band top, the runs put the level (+1/0) at 4.85 eV.", "F₂ and O₂ are taken as no richer than at 1000 K and 1 bar, and all else is at 0 K. With the Fermi level less than 3.62 eV above the valence-band top its energy is below zero, so it would form until it had pushed the Fermi level back.", "Only the nearest neighbours are listed, so longer bonds may be left out. HSE06 often makes so wide a gap too narrow, by a few tenths of an eV or, in the widest, by over 2 eV, so levels may lie further from one edge or both than is given, and one just inside the true gap may be missed. The edges' error also passes into the formation energies of charged states, and of those with a shallow or localised carrier."], "on_the_method": {"known_error": "Twenty donors' levels were 0.15 eV from measured ones on average, but the seven deeper than 0.1 eV were 0.4 off and the worst 1.4; formation energies were 0.5 eV off for Schottky and Frenkel pairs, nearly all in halides, and a like calculation of neutral oxygen vacancies was 0.8 eV off."}}, "run_times": {"this_property": ["Our DFT code, r²SCAN single point (18 atoms, 48 k-points): 20 s on 4 vCPUs (Intel Xeon).", "Our DFT code, HSE06 single point with band energies (18 atoms, 24 k-points, bands at 1 k-point): 33 s on 16 vCPUs (AMD EPYC).", "Our DFT code, r²SCAN single point with band energies (18 atoms, 81 k-points, bands at 4 k-points): 35 s on 4 vCPUs (Intel Xeon).", "Our DFT code, r²SCAN DFPT Γ-point phonons, permittivity and Born charges with their ground state (18 atoms, 48 k-points, further k-points of its own for the field's response): 5 s on one H100 GPU.", "pydefect, finite-size charge corrections, 20 runs: 2 to 6 s each on 4 vCPUs, summing to 59 s.", "Its runs, timed or not, include those on the perfect crystal, and any on an element, but not those behind its hull of competing phases."]}}